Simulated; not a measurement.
{"formula": "Cs5RbBi2", "space_group": "P-6m2", "property": "spin–orbit splittings at the band edges", "method": {"name": "r²SCAN with spin–orbit coupling", "program": "dft", "known_error": "In our tests on 11 semiconductors with no atom heavier than tellurium, r²SCAN's split-off energies were typically 5% under the measured ones (in Carrier and Wei, arXiv:cond-mat/0403409), while its gaps are usually too narrow, and its spin splittings have had only one test against measurement (Sakano et al., arXiv:1205.3005)."}, "notes": ["The bands, and so the gap, were made self-consistent with spin–orbit coupling, with no atom moved.", "The remaining notes are on the crystal's structure and ground state.", "Without spin–orbit coupling, the gap in r²SCAN+rVV10 of a compound of Pb, Bi or Po can be far wider than the real one, as it is in PbTe and Bi₂Te₃."], "structure": {"cell": {"a": 6.565, "c": 11.833}, "sites": [["Cs", "1a", 0, 0, 0], ["Cs", "2h", "1/3", "2/3", 0.3336], ["Cs", "2i", "2/3", "1/3", 0.1651], ["Rb", "1b", 0, 0, 0.5], ["Bi", "1c", "1/3", "2/3", 0], ["Bi", "1f", "2/3", "1/3", 0.5]], "relaxed_in": "r²SCAN+rVV10", "starting_structure": "a calculated one from the Open Quantum Materials Database"}, "values": {"r²SCAN_gap_without_the_coupling_eV": 0.16, "r²SCAN_gap_with_the_coupling_eV": 0.0}, "ground_state": {"method": "r²SCAN+rVV10", "program": "dft", "energy_above_hull_meV_per_atom": 21, "magnetic_order": "none"}, "notes_on_the_results": {"notes": ["With the coupling any gap is under 0.05 eV in this functional, so there are no band edges to tell of.", "The remaining notes are on the crystal's structure and ground state.", "Spin–orbit coupling takes the ground state's density of states at the Fermi level from 0.00 to 0.21 per eV per atom."]}, "run_times": {"this_property": ["r²SCAN single point, 2 runs (8 atoms): 10 s (32 k-points) and 18 s (144 k-points) on 4 vCPUs (AMD EPYC).", "r²SCAN single point with band energies, 2 runs (8 atoms, 75 k-points): 35 s (bands at 23 k-points) and 45 s (bands at 48 k-points) on 4 vCPUs (Intel Xeon).", "r²SCAN+SOC single point with band energies (8 atoms, 48 k-points, with a search for the band edges over many further k-points): 49 s on 16 vCPUs (Intel Xeon).", "Together these used 20 vCPU-minutes."]}}